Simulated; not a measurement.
{"formula": "Sr(OH)2·H2O", "space_group": "Pmc2_1", "property": "second-order optical susceptibility", "method": {"name": "r²SCAN perturbation theory to third order, for the electrons at low frequency with the ions held, on the structure from r²SCAN+rVV10", "program": "The DFT code, with our own scripts for the figures over directions", "known_error": "In our tests on 17 crystals with gaps over 1.5 eV in r²SCAN, a main entry was typically 15% from the one measured with infrared light and at worst 3 times it, in NaNO₂, and small entries were far rougher."}, "notes": ["The response has local fields but no excitons, and keeps r²SCAN's own gap, which is about 5.1 eV on its k-mesh, though a mesh can miss the band edges.", "d is half of χ⁽²⁾, in Voigt's notation with x, y and z along a, b and c. Symmetry, and Kleinman's at low frequency, gives the entries that aren't listed, and all change sign in the inverted crystal.", "A powder's d is Kurtz and Perry's root mean square over orientations, which ignores phase matching. The largest d is a size, without its sign.", "Miller's ratio is the powder's d over the cube of the mean linear susceptibility.", "The groups that contain hydrogen are held in one orientation here. In a real crystal such groups often turn or are disordered, which can average their share of the effect away.", "The remaining notes are on the crystal's structure and ground state.", "The gap in r²SCAN+rVV10 is typically 20 to 30% too narrow, by our tests."], "caution": "The crystal's structure or ground state is in some doubt; see the notes after the results.", "values": {"powder_d_pm_per_V": 0.35, "largest_d_with_pump_and_harmonic_polarised_alike_pm_per_V": 0.5, "light_polarised_for_that_d": "at θ = 53° from z and φ = 90° from x", "d_pm_per_V": {"d32": 0.42, "d31": 0.24, "d33": 0.08}, "refractive_indices_for_light_polarised": {"along a": 1.638, "along b": 1.615, "along c": 1.591}, "miller_ratio_pm_per_V": 0.083}, "structure": {"cell": {"a": 3.646, "b": 6.117, "c": 6.578}, "sites": [["Sr", "2a", 0, 0.1317, 0], ["O", "2a", 0, 0.2837, 0.3767], ["O", "2b", 0.5, 0.0632, 0.7162], ["O", "2b", 0.5, 0.4426, 0.011], ["H", "2b", 0.5, 0.2029, 0.648], ["H", "2b", 0.5, 0.4696, 0.1556], ["H", "4c", 0.2091, 0.3766, 0.4245]], "relaxed_in": "r²SCAN+rVV10", "starting_structure": "a calculated one from the Materials Project"}, "ground_state": {"method": "r²SCAN+rVV10", "program": "dft", "energy_above_hull_meV_per_atom": 0, "magnetic_order": "none"}, "notes_on_the_results": {"notes": ["The remaining notes are on the crystal's structure and ground state.", "Learned potentials relaxed some other structures of this formula and put them higher, and DFT didn't calculate them, so one may still be lower."]}, "run_times": {"this_property": ["r²SCAN DFPT Raman tensors and χ⁽²⁾ with their ground state (16 atoms, 45 k-points, 96-point k-mesh for the density and further k-points of its own for the field's response): 24 s on 16 vCPUs (AMD EPYC)."]}}